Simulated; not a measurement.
{"formula": "Na6MnO4", "space_group": "P6_3mc", "property": "Bader charges", "method": {"name": "r²SCAN+U (U = 1.7 eV on Mn), with Bader's analysis of the density", "program": "our DFT code", "known_error": "In our tests on over 100 crystals, our DFT code's and VASP's mean charges of an element differed by 0.01 e in the median, and by about 0.3 e at most, in perchlorates, where our DFT code's match a calculation with all the electrons."}, "notes": ["A Bader charge is not an oxidation state: in a salt it's usually smaller, and in an alloy it also counts how the atoms share the space.", "Our own script averages the atoms' charges, and gives any maximum of the density on a bond between two like atoms of a non-metal or metalloid to those atoms.", "The remaining notes are on the crystal's structure and ground state.", "In our tests on oxides of divalent Mn or Ni, the gap in r²SCAN with a U was mostly too narrow, by up to 1.8 eV.", "r²SCAN+U can choose the wrong magnetic order, or give one to a crystal that really has none."], "caution": "The crystal's structure or ground state is in some doubt; see the notes after the results.", "structure": {"cell": {"a": 7.636, "c": 5.867}, "sites": [["Na", "6c", 0.1401, 0.8599, 0], ["Na", "6c", 0.4616, 0.5384, 0.3316], ["Mn", "2b", "1/3", "2/3", 0.7262], ["O", "2b", "1/3", "2/3", 0.0697], ["O", "6c", 0.1869, 0.8131, 0.6088]], "relaxed_in": "r²SCAN+U (U = 1.7 eV on Mn)", "starting_structure": "a calculated one from the Materials Project"}, "values": {"mean_charges_e": {"Na": 0.83, "Mn": 1.27, "O": -1.57}, "mean_basin_volumes_Å3": {"Na": 9.0, "Mn": 11.6, "O": 20.6}}, "ground_state": {"method": "r²SCAN+U", "program": "our DFT code", "energy_above_hull_meV_per_atom": 14, "magnetic_order": "ferromagnetic", "kind_of_order_is_decided_in_this_method": false}, "notes_on_the_results": {"notes": ["The remaining notes are on the crystal's structure and ground state.", "The magnetic order is undecided, since the lowest states are too close to rank with confidence.", "The gap depends on the order: in r²SCAN+U and on the same k-points, another state, with opposed spins and no net moment, has a gap that is 0.14 eV wider."]}, "run_times": {"this_property": ["Our DFT code, r²SCAN+U single point with Bader charges (22 atoms, 252 k-points, spin-polarised): 42 s on 16 vCPUs (AMD EPYC)."]}}